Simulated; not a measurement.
{"formula": "CrP4", "space_group": "C2/c", "property": "relaxed structure and ground state", "method": {"name": "r²SCAN+D3", "program": "dft", "in_general": "The crystal is relaxed with density functional theory in a plane-wave PAW code, using r²SCAN+D3, with spin. That is r²SCAN, a meta-GGA functional, with the D3(BJ) correction for dispersion forces. DFT starts from a learned potential's guess (PET-MAD or PET-OMat) where that lies near the starting structure, and from the starting structure too where the guess goes far. A few collinear magnetic orders are tried wherever a moment survives, and the relaxation keeps the starting symmetry unless such an order lowers it. All this is at 0 K, for perfectly ordered crystals, without zero-point energy, spin–orbit coupling or a Hubbard U. D3 adds an attraction between pairs of atoms, whose strength goes by their elements and their numbers of neighbours. It is used with Becke–Johnson damping and without its three-body term. D4 has one, but its pair terms differ too, since they depend on charges and have other fitted numbers. In the binding between layers, chains or molecules, that difference outweighed the triples in about half of 38 crystals that we compared. For some elements the pairs' strength can change abruptly with the number of neighbours, which put steps of up to 75 meV per atom in the energies of their measured crystals as we scaled the cells. Such steps turned up with Cr, Mn, Fe, Co, Ni, Ge, Mo, Tc, Ru, Pd, In, Sn, W, Re, Tl and Pb, though seldom with some of them.", "caveats": ["r²SCAN puts the magnetic metals Cr, Fe and Co too low in energy beside many of their compounds, so one that has been made can seem unstable, most of all where that element is among its competing phases. In our tests, the formation energies of CoSb, Co₂P, Zr₂Co, HfCo₂, FeGe, FeSi and Cr₃Si lay about 0.1 to 0.2 eV per atom above measured ones, but those of Pt's alloys with Cr or Fe (CrPt₃, FePt, FePt₃ and Fe₃Pt) lay about as far below."]}, "notes": ["r²SCAN puts the magnetic metals Cr, Fe and Co too low in energy beside many of their compounds, so one that has been made can seem unstable, most of all where that element is among its competing phases. In our tests, the formation energies of CoSb, Co₂P, Zr₂Co, HfCo₂, FeGe, FeSi and Cr₃Si lay about 0.1 to 0.2 eV per atom above measured ones, but those of Pt's alloys with Cr or Fe (CrPt₃, FePt, FePt₃ and Fe₃Pt) lay about as far below.", "The dispersion term of r²SCAN+D3 can change abruptly with an atom's number of neighbours. As we scaled measured crystals' cells, this put steps of up to 53 meV per atom in the energies of some with Cr. We didn't check this crystal or its elements' references for such a step. One could make its cell and energy wrong."], "values": {"volume_Å3_per_atom": 15.16, "density_g_per_cm3": 3.85, "formation_energy_eV_per_atom": -0.349, "band_gap_eV": 0.1, "least_direct_gap_eV": 0.32, "magnetic_order": "antiferromagnetic", "net_spin_moment_μB_per_formula_unit": 0.0, "largest_atomic_spin_moment_μB": 1.36}, "structure": {"cell": {"a": 5.163, "b": 10.767, "c": 5.841, "beta": 110.94}, "sites": [["Cr", "4e", 0, 0.0677, 0.25], ["P", "8f", 0.2268, 0.2751, 0.8106], ["P", "8f", 0.227, 0.4149, 0.3199]], "relaxed_in": "r²SCAN+D3", "starting_structure": "a calculated one from the Materials Project", "before_relaxation": {"space_group": "C2/c", "cell": {"a": 5.174, "b": 10.696, "c": 5.725, "beta": 110.62}, "sites": [["Cr", "4e", 0, 0.061, 0.25], ["P", "8f", 0.2263, 0.2801, 0.8097], ["P", "8f", 0.2274, 0.4114, 0.3226]]}}, "notes_on_the_results": {"notes": ["Relaxed CrP₄: space group C2/c, 10 atoms in the primitive cell, 15.16 Å³ per atom, 3.85 g/cm³", "Neighbours: Cr has 6 P (2 at 2.30, 2 at 2.31 and 2 at 2.41 Å) [CrP₆ octahedron, angles 86 to 94°]. P1 has 3 P (1 at 2.19, 1 at 2.21 and 1 at 2.23 Å) and 1 Cr at 2.31 Å. P2 has 2 P at 2.19 and 2.23 Å and 2 Cr at 2.30 and 2.41 Å. The shortest Cr–Cr distance is 3.26 Å.", "Formation energy: −0.349 eV per atom, from antiferromagnetic bcc Cr (space group Im-3m) and black P (space group Cmce; measured enthalpies usually start from red P or else from white P, which lies higher).", "Magnetism: antiferromagnetic, with no net moment. Spins are opposed in all of the Cr–Cr pairs at 3.26 Å. The spins form alternating (1 0 −1) layers, 2.2 Å apart. The moments within atomic spheres, whose radii are about 0.4 of each atom's shortest bond and so grow with it, are Cr ±1.36 μB.", "This is the lowest state found from 22 collinear starts. On one structure close to the final one, rougher runs with fewer k-points give the states these energies in meV per Cr, by the share of Cr–Cr pairs that are opposed: this order (all at 3.26 Å and none at 5.02 Å), −156; all at 3.26 Å and all at 5.02 Å, −152; all at 3.26 Å and half at 5.02 Å, −151; parallel (1.7 μB on Cr), 0. With each relaxed and with the full k-points, this state lies 39 meV per Cr below parallel spins. The list leaves out further states, from +45 up.", "Band gap (r²SCAN+D3): 0.10 eV, indirect. The least direct gap is 0.32 eV. That is in the zone of the magnetic cell, which is twice as large as the crystal's primitive cell and folds its bands."]}, "run_times": {"this_calculation": ["r²SCAN+D3 single point, 6 runs (10 atoms): from 8 s (240 k-points, light settings) to 15 s (80 k-points, spin-polarised) on 4 vCPUs (AMD EPYC), summing to 65 s.", "r²SCAN+D3 single point, 28 runs: from 4 s (10 atoms, 240 k-points, spin-polarised, light settings) to 35 s (20 atoms, 360 k-points, spin-polarised) on 16 vCPUs, summing to 5.2 min.", "r²SCAN+D3 relaxation, 5 runs: from 9 s (10 atoms, 120 k-points, 6 steps) to 62 s (20 atoms, 140 k-points, spin-polarised, 7 steps) on 16 vCPUs, summing to 2.2 min.", "r²SCAN+D3 single point with band energies, 2 runs (20 atoms, 126 k-points, spin-polarised): 17 s (bands at 32 k-points) and 52 s (bands at 165 k-points) on 16 vCPUs.", "s-dftd3, D3 dispersion energies at several volumes (10 atoms): 1 s on 4 vCPUs (AMD EPYC).", "Together these used 2.4 vCPU-hours."]}}